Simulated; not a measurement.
{"material": "amorphous SiO₂/largely crystalline HfO₂ with an oxide layer of 50% In and 50% Zr", "family": "dipole layers between amorphous silica and largely crystalline hafnia", "design": {"dopant": "Zr", "codopant": "In", "share": 50}, "added_cations_1e14_per_cm2": {"In": 3.63, "Zr": 3.63}, "method": "Learned potentials made this structure. NEP89 quenched the two films, and PET-MAD relaxed them, and then, with every mass set to 25 u, melted the middle of the stack at 5000 K, held it at 3200 K for 4.5 ps, cooled it to 1400 K in 9 ps and then to 100 K, and relaxed it. r²SCAN at 500 eV (PAW, Γ point, dipole correction) then relaxed it for up to 12 steps, towards 0.12 eV/Å. Atoms tagged 0 stayed where the potentials put them, and those tagged 2 moved as one body. The undoped stacks' and crystalline oxides' values were calculated beforehand in the DFT code, with the same PAW files. A threshold shift is the vacuum step of a blank, which is the same stack with a layer of HfO₂, less this stack's.", "check_against_measurements": "This method missed its check: for six elements, differences between mean shifts were 0.32 V off, where 0.25 was allowed and predicting no change gives 0.44. That supports a large change's direction, and not its size. The other quantities are unchecked. No measured shift was compared for In. No measured shift was compared for Zr.", "limits": "There is no silicon channel, gate metal or fixed charge, and the layer was put at the interface by hand. The potentials have no explicit long-range electrostatics. PET-MAD's energies favour large dipoles more than r²SCAN's do, so it probably exaggerates differences between layers. The slab's free faces can set its gap. The melt's height is fixed by an assumed volume for each oxide, which the added thickness mostly repeats.", "note": "This is one small glass. Its step scatters from glass to glass by 0.6 to 1.2 V, depending on the layer, so only the mean of many is a prediction. A state's shares are as the DFT code divides it among the atoms, and another division would give other shares.", "zero_of_the_shifts": "The blank only adds HfO₂ to HfO₂, which should shift nothing, yet its vacuum step lies 0.26 ± 0.05 V from that of the stack with no layer, for an unknown cause. So the zero of these shifts is unsure by about that much, and those from the blank were mostly more negative than the measured ones. This layer's mean shift is negative from the blank and positive from the stack with no layer, so the calculation doesn't show which way it moves a threshold.", "threshold_shift_of_all_cells_V": {"mean": -0.121, "standard_error": 0.066, "cells": 128, "mean_from_the_stack_with_no_layer": 0.144}, "r2SCAN": {"vacuum_step_hafnia_less_silica_eV": -1.097, "slab_gap_eV": 3.745, "highest_filled_state_shares": {"Si": 0.02, "O": 0.95, "Hf": 0.01, "Zr": 0.01, "In": 0.01}, "lowest_empty_state_shares": {"Si": 0.03, "O": 0.53, "Hf": 0.16, "Zr": 0.05, "In": 0.22}, "threshold_shift_V": -0.82, "largest_force_left_eV_per_angstrom": 0.107, "dopants": {"In": {"effective_coordination_number": 5.01, "oxygen_bond_angstrom": 2.138, "share_of_its_oxygens_on_Si": 0.42, "share_of_its_oxygens_on_Hf": 0.53}, "Zr": {"effective_coordination_number": 4.24, "oxygen_bond_angstrom": 2.023, "share_of_its_oxygens_on_Si": 0.59, "share_of_its_oxygens_on_Hf": 0.18}}, "Si_O_Si_bridges": 40, "oxygens_on_one_Si": 16, "O_O_bonds": 0}, "structure_from_the_learned_potentials": {"cell_angstrom": [10.5, 10.5, 29.0], "elements": "Si Si O O Si O Si O O O O O Si O O O Si O O O O Si O O Si O O O O O Si O O O O O O Si O O Si O O O Si O O O O O O Si O Si O O O Si O Si Si O Si Si Si Si Si O Si O Si O O O O Hf O Hf O O Hf O O Hf Hf Hf O Hf Hf O Hf O O O O O O O O Hf Hf O O O Hf Hf O Hf O O O O O Hf O O Hf Hf O O O Hf O O O O O Hf O O O Hf Hf O O O O Hf Hf Hf O O O O O Zr In O O O O O Zr O O O O Zr O Zr In In In O O O", "tags": "1110110010101001010011110011100110001110111001110010000001111010000001102221222211111211211112222121222122122211211222111121112111222122112121211111111111111111111111", "positions_angstrom": [[5.251, 8.371, 11.662], [8.954, 5.297, 10.157], [9.586, 6.917, 10.156], [8.092, 8.083, 7.742], [0.145, 2.861, 9.09], [4.252, 8.888, 12.792], [3.524, 4.917, 7.768], [3.116, 3.634, 6.823], [4.474, 8.525, 10.21], [4.098, 6.416, 5.276], [3.338, 0.38, 10.712], [0.769, 2.7, 5.847], [6.779, 8.711, 15.681], [2.774, 8.664, 6.246], [2.64, 6.227, 7.409], [3.325, 2.744, 11.172], [5.498, 5.743, 5.908], [10.21, 4.247, 9.964], [1.29, 6.825, 5.32], [4.812, 10.078, 5.84], [1.782, 8.927, 9.854], [3.712, 4.336, 10.891], [5.775, 6.808, 11.833], [9.239, 9.832, 10.61], [6.309, 0.128, 6.034], [5.06, 5.32, 7.415], [4.481, 9.176, 18.142], [2.845, 5.136, 11.945], [3.345, 4.628, 9.343], [6.863, 2.955, 7.477], [2.055, 2.389, 6.803], [5.298, 1.872, 9.514], [3.339, 6.416, 14.234], [10.346, 6.828, 7.661], [1.585, 2.335, 8.361], [8.13, 5.674, 8.755], [8.473, 5.214, 15.041], [9.065, 1.809, 13.566], [8.448, 1.225, 12.113], [6.619, 6.899, 5.852], [7.277, 4.207, 14.719], [10.362, 1.72, 10.221], [4.504, 0.614, 15.992], [3.594, 10.123, 8.275], [2.75, 7.057, 6.015], [7.896, 5.06, 11.347], [5.32, 4.403, 11.092], [7.868, 1.527, 9.517], [6.418, 1.572, 5.275], [9.166, 7.465, 5.42], [0.033, 2.412, 13.252], [3.431, 10.082, 6.669], [10.021, 4.987, 5.91], [7.791, 7.989, 6.135], [2.642, 0.963, 6.305], [6.151, 4.342, 5.301], [6.517, 0.387, 7.619], [3.258, 9.515, 9.756], [6.668, 9.162, 11.644], [8.94, 0.891, 10.553], [4.496, 1.532, 10.909], [9.66, 3.036, 7.83], [6.36, 5.324, 11.939], [9.029, 7.041, 8.582], [10.364, 6.546, 6.05], [6.956, 3.012, 5.844], [6.589, 1.735, 8.505], [8.534, 3.008, 5.448], [9.867, 3.431, 6.255], [6.372, 4.828, 13.484], [2.226, 6.14, 13.109], [7.341, 9.453, 5.582], [6.043, 7.384, 23.719], [8.435, 9.133, 21.712], [3.235, 0.383, 23.666], [5.803, 3.836, 18.163], [5.714, 2.134, 21.908], [9.852, 0.38, 22.197], [6.042, 0.384, 23.719], [3.186, 9.135, 21.71], [10.352, 5.598, 15.372], [9.587, 3.944, 20.067], [1.53, 5.95, 18.557], [3.052, 2.162, 19.574], [0.375, 3.909, 18.392], [7.186, 9.133, 23.296], [9.519, 5.603, 18.055], [8.189, 2.064, 19.539], [4.601, 7.384, 22.192], [3.367, 3.593, 15.6], [0.187, 7.381, 18.244], [2.743, 1.257, 14.006], [7.044, 0.267, 19.514], [5.714, 5.633, 21.907], [3.185, 2.135, 21.71], [0.793, 0.38, 23.722], [3.185, 5.637, 21.71], [4.461, 3.877, 19.959], [8.483, 3.885, 23.671], [8.168, 5.626, 19.565], [1.938, 5.631, 23.297], [6.042, 3.885, 23.721], [0.463, 9.132, 21.909], [9.506, 8.236, 12.818], [7.188, 5.633, 23.297], [1.938, 2.131, 23.297], [4.251, 5.479, 17.768], [7.187, 2.133, 23.298], [0.793, 3.882, 23.725], [3.234, 3.883, 23.665], [6.844, 9.584, 17.063], [4.043, 7.333, 19.999], [8.435, 2.135, 21.713], [3.181, 9.286, 19.631], [1.731, 2.15, 17.919], [3.235, 7.384, 23.668], [9.85, 7.381, 22.197], [4.602, 3.885, 22.193], [4.42, 0.493, 19.975], [7.106, 3.8, 19.767], [0.923, 0.189, 16.422], [3.17, 5.485, 19.548], [0.463, 5.632, 21.91], [1.898, 3.837, 19.805], [4.276, 2.208, 17.926], [6.783, 5.584, 18.108], [0.462, 2.132, 21.912], [5.563, 0.457, 17.908], [0.548, 4.148, 16.422], [1.903, 0.481, 19.81], [0.794, 7.381, 23.722], [1.939, 9.13, 23.296], [9.851, 3.881, 22.198], [1.53, 8.811, 18.656], [8.484, 7.384, 23.672], [8.484, 0.382, 23.67], [1.687, 7.424, 12.307], [8.252, 9.192, 19.594], [4.602, 0.385, 22.194], [0.459, 0.424, 18.385], [5.713, 9.134, 21.906], [9.591, 0.346, 20.086], [8.435, 5.636, 21.712], [7.076, 7.581, 19.567], [9.719, 2.12, 18.231], [2.871, 1.876, 16.107], [4.603, 0.09, 13.87], [0.911, 5.433, 13.758], [6.158, 4.118, 15.919], [9.104, 0.385, 14.354], [0.232, 7.42, 16.2], [9.614, 7.404, 20.034], [0.423, 8.594, 11.367], [5.292, 1.301, 12.255], [5.799, 7.426, 15.994], [9.534, 9.262, 17.97], [7.976, 2.801, 14.236], [8.08, 9.489, 12.985], [8.287, 8.358, 15.151], [1.645, 1.542, 12.423], [9.979, 9.412, 15.716], [4.444, 5.387, 15.533], [5.552, 7.329, 18.102], [6.408, 9.65, 14.388], [0.943, 10.322, 12.276], [6.868, 2.127, 17.882]]}, "structure_after_r2SCAN": {"cell_angstrom": [10.5, 10.5, 29.0], "elements": "Si Si O O Si O Si O O O O O Si O O O Si O O O O Si O O Si O O O O O Si O O O O O O Si O O Si O O O Si O O O O O O Si O Si O O O Si O Si Si O Si Si Si Si Si O Si O Si O O O O Hf O Hf O O Hf O O Hf Hf Hf O Hf Hf O Hf O O O O O O O O Hf Hf O O O Hf Hf O Hf O O O O O Hf O O Hf Hf O O O Hf O O O O O Hf O O O Hf Hf O O O O Hf Hf Hf O O O O O Zr In O O O O O Zr O O O O Zr O Zr In In In O O O", "tags": "1110110010101001010011110011100110001110111001110010000001111010000001102221222211111211211112222121222122122211211222111121112111222122112121211111111111111111111111", "positions_angstrom": [[5.347, 8.275, 11.492], [9.003, 5.26, 10.116], [9.629, 6.869, 10.128], [8.092, 8.083, 7.742], [0.162, 2.854, 9.068], [4.379, 8.779, 12.652], [3.524, 4.917, 7.768], [3.116, 3.634, 6.823], [4.512, 8.452, 10.082], [4.098, 6.416, 5.276], [3.353, 0.299, 10.699], [0.769, 2.7, 5.847], [7.03, 8.635, 15.436], [2.774, 8.664, 6.246], [2.64, 6.227, 7.409], [3.36, 2.674, 11.105], [5.498, 5.743, 5.908], [10.271, 4.236, 9.934], [1.29, 6.825, 5.32], [4.812, 10.078, 5.84], [1.812, 8.863, 9.701], [3.784, 4.256, 10.832], [5.831, 6.704, 11.624], [9.309, 9.755, 10.38], [6.309, 0.128, 6.034], [5.06, 5.32, 7.415], [4.776, 9.195, 17.777], [3.028, 5.089, 11.927], [3.332, 4.598, 9.326], [6.863, 2.955, 7.477], [2.055, 2.389, 6.803], [5.26, 1.853, 9.431], [3.381, 6.481, 14.157], [10.346, 6.828, 7.661], [1.585, 2.335, 8.361], [8.13, 5.674, 8.755], [8.62, 5.103, 14.74], [9.15, 1.721, 13.404], [8.52, 1.077, 11.986], [6.619, 6.899, 5.852], [7.394, 4.127, 14.492], [10.387, 1.679, 10.158], [4.779, 0.628, 15.701], [3.594, 10.123, 8.275], [2.75, 7.057, 6.015], [7.964, 4.957, 11.296], [5.403, 4.272, 10.947], [7.876, 1.52, 9.487], [6.418, 1.572, 5.275], [9.166, 7.465, 5.42], [0.1, 2.342, 13.08], [3.431, 10.082, 6.669], [10.021, 4.987, 5.91], [7.791, 7.989, 6.135], [2.642, 0.963, 6.305], [6.151, 4.342, 5.301], [6.517, 0.387, 7.619], [3.284, 9.447, 9.706], [6.773, 9.043, 11.445], [8.988, 0.808, 10.418], [4.519, 1.469, 10.832], [9.66, 3.036, 7.83], [6.408, 5.23, 11.788], [9.029, 7.041, 8.582], [10.364, 6.546, 6.05], [6.956, 3.012, 5.844], [6.589, 1.735, 8.505], [8.534, 3.008, 5.448], [9.867, 3.431, 6.255], [6.386, 4.788, 13.349], [2.336, 6.142, 12.991], [7.341, 9.453, 5.582], [6.407, 7.417, 23.343], [8.8, 9.166, 21.336], [3.6, 0.416, 23.291], [6.119, 3.848, 17.856], [6.078, 2.167, 21.532], [10.216, 0.413, 21.822], [6.407, 0.417, 23.344], [3.55, 9.168, 21.334], [10.46, 5.581, 15.177], [9.95, 4.006, 19.683], [1.842, 5.959, 18.212], [3.385, 2.186, 19.22], [0.718, 3.919, 18.027], [7.551, 9.166, 22.921], [9.831, 5.639, 17.606], [8.523, 2.073, 19.174], [4.965, 7.417, 21.817], [3.619, 3.596, 15.194], [0.537, 7.413, 17.876], [2.884, 1.165, 13.772], [7.385, 0.283, 19.18], [6.078, 5.666, 21.531], [3.549, 2.168, 21.334], [1.158, 0.413, 23.347], [3.549, 5.67, 21.335], [4.797, 3.905, 19.622], [8.848, 3.918, 23.296], [8.525, 5.649, 19.19], [2.303, 5.664, 22.922], [6.407, 3.918, 23.345], [0.828, 9.165, 21.534], [9.58, 8.115, 12.608], [7.552, 5.666, 22.922], [2.303, 2.164, 22.922], [4.542, 5.465, 17.454], [7.552, 2.166, 22.922], [1.157, 3.915, 23.35], [3.598, 3.916, 23.29], [7.133, 9.528, 16.799], [4.389, 7.358, 19.633], [8.799, 2.168, 21.337], [3.503, 9.316, 19.268], [2.037, 2.177, 17.581], [3.599, 7.417, 23.293], [10.215, 7.414, 21.822], [4.966, 3.918, 21.818], [4.768, 0.52, 19.594], [7.474, 3.816, 19.419], [1.216, 0.187, 16.068], [3.48, 5.5, 19.205], [0.827, 5.665, 21.535], [2.238, 3.852, 19.451], [4.593, 2.249, 17.577], [7.091, 5.612, 17.797], [0.827, 2.165, 21.537], [5.874, 0.48, 17.59], [0.833, 4.111, 16.059], [2.246, 0.504, 19.438], [1.159, 7.414, 23.346], [2.304, 9.163, 22.921], [10.215, 3.914, 21.823], [1.862, 8.834, 18.297], [8.848, 7.417, 23.296], [8.848, 0.415, 23.294], [1.848, 7.388, 12.101], [8.582, 9.207, 19.226], [4.967, 0.418, 21.819], [0.783, 0.444, 18.017], [6.078, 9.167, 21.531], [9.941, 0.358, 19.711], [8.799, 5.669, 21.337], [7.417, 7.595, 19.248], [10.036, 2.14, 17.863], [3.144, 1.903, 15.779], [4.76, -0.012, 13.68], [0.978, 5.448, 13.539], [6.338, 4.065, 15.723], [9.207, 0.317, 14.209], [0.536, 7.432, 15.845], [9.966, 7.419, 19.651], [0.5, 8.494, 11.223], [5.417, 1.224, 12.101], [6.034, 7.366, 15.713], [9.855, 9.276, 17.6], [8.011, 2.698, 13.999], [8.188, 9.408, 12.788], [8.52, 8.278, 14.902], [1.697, 1.428, 12.262], [10.264, 9.376, 15.374], [4.656, 5.407, 15.254], [5.847, 7.339, 17.828], [6.586, 9.554, 14.158], [0.938, 10.22, 12.177], [7.186, 2.128, 17.551]]}, "run_times": ["melt and quench of 2 cells with the learned potential PET-MAD, 64 runs (166 atoms): 2,356 to 4,833 s each on 4 vCPUs (AMD EPYC, Intel Xeon).", "r²SCAN relaxation, 128 runs (166 atoms): 92 to 1,070 s each on 16 vCPUs (AMD EPYC, Intel Xeon).", "HSE06 single point, 4 runs (166 atoms): 469 to 972 s each on 16 vCPUs (AMD EPYC, Intel Xeon)."]}